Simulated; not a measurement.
{"formula": "ScGa", "space_group": "Cmcm", "property": "Bader charges", "method": {"name": "r²SCAN, with Bader's analysis of the density", "program": "our DFT code", "known_error": "In our tests on over 100 crystals, our DFT code's and VASP's mean charges of an element differed by 0.01 e in the median, and by about 0.3 e at most, in perchlorates, where our DFT code's match a calculation with all the electrons."}, "notes": ["A Bader charge is not an oxidation state: in a salt it's usually smaller, and in an alloy it also counts how the atoms share the space.", "Our own script averages the atoms' charges, and gives any maximum of the density on a bond between two like atoms of a non-metal or metalloid to those atoms.", "Electrons between the atoms, as in an electride, count as an atom's unless the density has a maximum there."], "caution": "The crystal's structure or ground state is in some doubt; see the notes after the results.", "values": {"mean_charges_e": {"Sc": 1.5, "Ga": -1.5}, "mean_basin_volumes_Å3": {"Sc": 12.7, "Ga": 27.1}}, "structure": {"cell": {"a": 4.039, "b": 10.174, "c": 3.876}, "sites": [["Sc", "4c", 0, 0.1381, 0.25], ["Ga", "4c", 0, 0.4199, 0.25]], "relaxed_in": "r²SCAN", "starting_structure": "a measured one from the Crystallography Open Database"}, "ground_state": {"method": "r²SCAN", "program": "our DFT code", "energy_above_hull_meV_per_atom": 0, "magnetic_order": "ferromagnetic", "kind_of_order_is_decided_in_this_method": false}, "notes_on_the_results": {"notes": ["The remaining notes are on the crystal's structure and ground state.", "Learned potentials relaxed some other structures of this formula and put them higher, and DFT didn't calculate them, so one may still be lower.", "The magnetic order is undecided, since the lowest states are too close to rank with confidence. DFT often gives a metal weak moments that the real one lacks, so this one's may not be real."]}, "run_times": {"this_property": ["Our DFT code, r²SCAN single point with Bader charges (4 atoms, 2,646 k-points, spin-polarised): 29 s on 16 vCPUs (AMD EPYC)."]}}